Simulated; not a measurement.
{"formula": "IrAuZn2", "space_group": "P4/mmm", "property": "plasma frequency and Fermi velocity", "method": {"name": "r²SCAN", "program": "The DFT code and BoltzTraP2 26.3.1", "known_error": "In our tests on 28 metals, its plasma frequencies missed the measured ones by 13% in the median and were mostly too high, most of all in the magnets Fe and FeSn, at 1.7 and 2.6 times the measured."}, "notes": ["BoltzTraP2 interpolated the bands from 324 irreducible k-points. The sums over the Fermi surface are at 300 K, without spin–orbit coupling. The plasma frequency is Drude's, unscreened. All electrons are taken to have one mean free path λ, which isn't calculated. Correlations that make electrons heavier are left out."], "structure": {"cell": {"a": 3.143, "c": 5.858}, "sites": [["Ir", "1a", 0, 0, 0], ["Au", "1b", 0, 0, 0.5], ["Zn", "2h", 0.5, 0.5, 0.2332]], "relaxed_in": "r²SCAN", "starting_structure": "a calculated one from the Alexandria database"}, "values": {"plasma_frequency_eV": 5.82, "rms_fermi_velocity_1e5_m_per_s": 9.68, "resistivity_times_mean_free_path_1e-16_ohm_m2": 14.6, "lowest_plasma_frequency_eV": 5.34, "highest_plasma_frequency_eV": 6.04, "resistivity_times_mean_free_path_along_best_axis_1e-16_ohm_m2": 13.2, "resistivity_times_mean_free_path_along_worst_axis_1e-16_ohm_m2": 18.5}, "ground_state": {"method": "r²SCAN", "program": "dft", "energy_above_hull_meV_per_atom": 3, "magnetic_order": "none"}, "notes_on_the_results": {"notes": ["The plasma frequency is 6.04 eV in the ab plane and 5.34 along c, with a root mean square of 5.82. On their own k-mesh, these sums have 0.20 states per eV and atom at the Fermi level.", "The resistivity times λ is 13.2 × 10⁻¹⁶ Ω m² in the ab plane and 18.5 along c, with a harmonic mean of 14.6.", "The remaining notes are on the crystal's structure and ground state.", "The crystal's relaxation began in space group Pmmm with 4 atoms in the primitive cell, and ended within 0.03 Å of the higher symmetry of space group P4/mmm."]}, "run_times": {"this_property": ["r²SCAN single point with band energies, 3 runs (4 atoms, 810 k-points): from 5 s (bands at 126 k-points) to 12 s (bands at 320 k-points) on 4 vCPUs, summing to 23 s.", "BoltzTraP2, band interpolation and Boltzmann transport, 2 runs (4 atoms, 5 bands): 13 s (324 irreducible k-points) and 15 s (126 irreducible k-points) on 4 vCPUs (AMD EPYC).", "Together these used 3.4 vCPU-minutes."]}}